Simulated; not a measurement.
{"film": "amorphous In–Ga–Zn oxide (In:Ga:Zn = 2:2:1)", "defect": "one added H", "method": "Plane-wave PAW DFT in VASP 6.6.1, with the potentials In_d, Ga_d_GW, Zn, O and H, at 450 eV, in a periodic amorphous cell of about 72 metal atoms, made self-consistent at the one k-point (¼, ¼, ¼). Each run begins with a rough one in PBEsol, which in a charged cell gives a BRMIX warning, as it starts from neutral atoms. Every run is a single point at a structure that r²SCAN relaxed in our DFT code, in a cell that a learned potential had quenched. A defect's structure is a minimum from a search about one site. It needn't be the lowest there, nor its charge the stable one. The cell has one defect for about 100 O, and a uniform background cancels any charge. Its O are matched to the perfect film's by the least movement, which also names any vacant site, and a distance from the defect is from the nearest of that site and its H. r²SCAN and LAK are meta-GGAs, and HSE06 is a screened hybrid. A shift is a core electron's binding energy, as XPS sees it, less its element's mean in the perfect cell. An initial-state shift has no hole, and is that of the depth of r²SCAN's 1s level, for the metals too. A shift with the hole comes from the cost in total energy of taking an electron from one atom's O 1s, In 3d, Ga 2p or Zn 2p shell and out of the cell, while the valence electrons relax, without spin, and the atoms and the other core electrons are held. That cost less the 1s level's depth is set against its mean over eight O, or two atoms of that metal, drawn at random from the perfect cell, and the difference is added to the initial-state shift. A defect's cell is aligned with the perfect one on the levels of the half of the atoms that lie furthest from the defect. The atoms described are any hydroxyl's O, the nearest metal to any H on metal and, where electrons are trapped, the nearby metal or pair of metals whose spheres gain most s electrons in r²SCAN. Beside an H, those must also match the metals that hold the electrons in our DFT code. If that leaves no O or no metal, the most changed one is added, which is that within 4 Å whose 1s level the defect moves most, up or down. In, Ga and Zn count as bonded to O within 2.65, 2.35 and 2.5 Å, and to H within 2.45, 2.2 and 2.25, and H to O within 1.3.", "film's_making": "The film is modelled by 8 cubic, periodic and stoichiometric cells of 168 atoms, with no surface and no hydrogen of their own. A learned potential cooled each from a melt, at 10 K/ps from 1,900 to 700 K, at no pressure. r²SCAN relaxed the cells to zero pressure, though a cube keeps a shear stress of about 1 GPa, and aged them: it put a vacancy (neutral, and +2) or a proton at each O, or a hydride beside each metal atom, relaxed, undid that and relaxed again, and kept any form that was over 0.04 eV lower with no O–O or metal–metal bond. A wider search can still find lower ones. A sputtered or ALD film isn't made so, and its structure may differ.", "known_errors": "An initial-state shift can have the wrong sign beside a defect: in our first 450 or so defects, r²SCAN's hole added 0.4 to 1.0 eV at a hydroxyl, and took 0.3 to 1.0 eV from a metal with trapped electrons, 0.2 ± 0.1 from a hydride's metal and 0.1 ± 0.2 from an O beside a vacancy. Beside a charged defect that was alone, with no free carriers, the shifts would be roughly 0.2 eV higher for each positive charge and lower for each negative one, which can be 100% of them, and that isn't added. The few drawn atoms leave the zero of the shifts with a hole unsure by about 0.04 eV, or 8% of a shift of 0.5 eV. In five defects' cells, a cutoff of 600 eV or four k-points moved r²SCAN's shifts by at most 0.01 eV, or 2% of their mean size. Between gases, such shifts were within about 5% of those of PySCF with all electrons, though each metal had only two or three gases. No larger cell was tried, and no second code has repeated a film.", "lab_check": "Against hydroxyls' measured O 1s shifts in eight crystalline hydroxides and oxyhydroxides, r²SCAN's were 14% (0.16 eV) off on average, mostly too small, which passes our bar of 25%. LAK's and HSE06's were 12% off. In amorphous InGaZnO₄, ZnGa₂O₄ and ZnAl₂O₄, seven separations of O 1s from a metal's line, less the same in that metal's own oxide, were 92% (0.23 eV) off in r²SCAN, which misses that bar, though the sources themselves scatter by 0.1 to 0.3 eV. The shifts of metal–metal bonds in GaSe and InSe had the right sign and were 33% too small, but are too few for a test. No shift at a vacancy or a hydride was checked.", "series": "XPS shifts: added H atoms in amorphous In–Ga–Zn oxide (In:Ga:Zn = 2:2:1)", "cell": {"name": "cell 1, site 86", "atoms_with_no_defect": "In28 Ga28 Zn14 O98", "side_Å": 12.92, "film's_density_g/cm³": 5.88}, "charge": "+1", "hydrogen_is": "a hydroxyl", "atoms_within_4_Å_of_the_defect_or_described_below,_by_their_numbers_in_this_cell,_xyz_in_Å": "H 168: 0.00 0.00 0.00; O 122: 0.26 -0.69 0.68; O 94: -0.60 1.13 -0.98; Ga 39: 2.04 -0.47 1.00; Ga 54: -1.72 1.76 0.45; Ga 52: -1.54 0.02 -2.06; In 12: -0.34 -2.65 -0.01; O 157: -1.67 -1.72 -1.45; O 159: -0.15 2.93 0.75; O 70: 3.01 -0.57 -0.57; O 98: -3.11 0.21 0.11; O 126: 2.31 2.02 -0.92; O 139: 0.91 -2.47 -1.87; O 88: -2.00 1.49 2.23; O 114: 2.54 1.00 1.95; In 21: 0.52 3.19 -1.26; Ga 35: 2.84 0.59 -1.93; O 74: -2.33 -2.62 1.07; Ga 40: -3.35 -1.59 -0.22; In 0: 1.27 2.69 2.30; Zn 69: 0.69 -1.45 -3.52; O 120: 2.88 -2.02 1.64; O 112: -1.34 -1.18 3.45; O 86: 0.38 -3.28 2.08; O 91: -0.88 -0.14 -3.84; O 82: 1.92 0.18 -3.47", "about_this_form": ["A wider search in r²SCAN has since found a lower form at this site and charge.", "The film doesn't go back once this defect is undone, so its changes include a lasting rearrangement."], "atoms": [{"line": "O 1s of atom 122", "is": "a hydroxyl's O", "neighbours_(and_how_many_O_each_metal_has)": "Ga at 1.83 Å (4 O), In at 2.16 Å (6 O); H at 1.004 Å", "from_the_defect_Å": 1.0, "in_the_perfect_film": "Ga at 1.81 Å (4 O), Ga at 1.92 Å (5 O), In at 2.18 Å (6 O)", "moved_from_there_Å": 0.23, "initial-state_shift_in_r²SCAN_eV": 0.7, "of_which_the_change_from_the_perfect_film_eV": 0.63, "shift_with_the_hole_eV": {"r²SCAN": 1.42, "LAK": 1.53, "HSE06": 1.44}}, {"line": "In 3d of atom 0", "is": "the most changed metal within 4 Å", "neighbours": "O at 2.10, 2.11, 2.13, 2.14 and 2.28 Å; nearest metal Zn at 3.10 Å", "from_the_defect_Å": 3.76, "in_the_perfect_film": "O at 2.07, 2.09, 2.10, 2.13 and 2.31 Å; nearest metal Zn at 3.07 Å", "moved_from_there_Å": 0.13, "initial-state_shift_in_r²SCAN_eV": 0.12, "of_which_the_change_from_the_perfect_film_eV": 0.22, "shift_with_the_hole_eV": {"r²SCAN": 0.12, "LAK": 0.09, "HSE06": 0.13}}], "other_atoms_within_4_Å": {"columns": "the atom (and its neighbours), its distance from the defect in Å, its initial-state shift in r²SCAN, and the change in that from the perfect film, in eV", "rows": ["O 94 (InGa2) 1.61 0.16 0.39", "Ga 39 (4 O) 2.32 -0.06 0.14", "Ga 54 (5 O) 2.50 -0.12 0.12", "Ga 52 (4 O) 2.57 0.20 0.08", "In 12 (6 O) 2.67 -0.02 -0.03", "O 157 (InGa2Zn) 2.80 0.25 0.09", "O 159 (In2GaZn) 3.03 0.08 0.14", "O 70 (InGa2) 3.12 -0.18 0.03", "O 98 (Ga2Zn) 3.12 -0.61 -0.17", "O 126 (InGa2) 3.20 -0.13 0.16", "O 139 (InGaZn) 3.23 -0.41 0.02", "O 88 (InGaZn) 3.35 -0.80 0.06", "O 114 (InGaZn) 3.36 0.02 0.10", "In 21 (6 O) 3.47 0.01 0.14", "Ga 35 (4 O) 3.49 -0.04 0.02", "O 74 (In3Ga) 3.67 -0.18 -0.02", "Ga 40 (5 O) 3.71 -0.07 -0.06", "Zn 69 (4 O) 3.87 0.35 -0.01", "O 120 (In2GaZn) 3.88 0.05 0.04", "O 112 (In2Ga) 3.88 -0.17 0.17", "O 86 (In2Ga) 3.91 0.15 0.03", "O 91 (In2GaZn) 3.94 0.67 0.05", "O 82 (InGaZn) 3.97 0.26 0.01"]}, "initial-state_shifts_in_r²SCAN_of_the_cell's_97_O_other_than_a_hydroxyl's": {"mean_change_from_the_perfect_film_of_the_15_within_4_Å_eV": 0.07, "greatest_eV": {"here": 1.04, "at_the_same_sites_in_the_perfect_film": 1.0}, "number_over_+0.8_eV": {"here": 4, "at_the_same_sites_in_the_perfect_film": 2}}, "rough_addition_to_the_shifts_beside_the_defect_if_it_were_alone,_with_no_background_or_free_carriers,_as_a_point_charge_in_the_film's_calculated_static_permittivity_eV": 0.21, "mean_seconds_for_one_hole_on_16_vCPUs,_with_the_last_two_starting_from_r²SCAN's_orbitals": {"the start in PBEsol": 202, "r²SCAN": 377, "LAK": 454, "HSE06": 2338}, "run_times": ["r²SCAN ground state, with core levels and field gradients, in VASP, 2 runs (168 to 169 atoms): 741 to 822 s each on 16 vCPUs (AMD EPYC, Intel Xeon).", "single points with a core hole in r²SCAN, then LAK, then HSE06, in VASP, 2 runs (169 atoms): 2,969 to 3,777 s each on 16 vCPUs (AMD EPYC, Intel Xeon).", "LAK ground state, with core levels and field gradients, in VASP (169 atoms): 1,257 s on 16 vCPUs (Intel Xeon).", "HSE06 ground state, with core levels and field gradients, in VASP (169 atoms): 3,037 s on 16 vCPUs (Intel Xeon)."]}